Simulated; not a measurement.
{"formula": "CsLiMoO4", "space_group": "F-43m", "property": "relaxed structure and formation energy", "method": {"name": "r²SCAN", "program": "dft", "known_error": "On oxides and halides in our tests, it missed measured formation enthalpies by 0.07 eV per atom and volumes by 1% on average. Its competing phases and elements may have used any of our builds. Put on one zero, their energies agreed within 0.13 meV per atom in nine of ten, but about one magnetic run in fifty ended in another state."}, "notes": ["A learned potential took the relaxation's first steps, and DFT finished it. No distortion of lower symmetry was looked for, except any that an order of spins or orbitals brings, so the crystal may be unstable against one.", "The hull is built from a list of measured and predicted phases of these elements, in the same method. Most of those were relaxed by a learned potential and then loosely by DFT, which in a few left the potential's cell as it was.", "In our tests the cohesive energies of 22 transition metals missed by 0.4 eV per atom on average, and a compound carries its elements' errors in proportion.", "The formation energy is relative to bcc Cs, bcc Li, bcc Mo and O₂ molecules.", "A real form can lie above another if it is made at high pressure or temperature. DFT can also misrank two forms, as r²SCAN puts rutile above anatase, and hcp Co above bcc.", "In a wide-gap oxide of Ti, V, Nb, Ta, Mo or W, the gap in r²SCAN is typically 0 to 15% below the measured edge of absorption, by our tests."], "structure": {"cell": {"a": 8.415}, "sites": [["Cs", "4a", 0, 0, 0], ["Li", "4c", 0.25, 0.25, 0.25], ["Mo", "4b", 0.5, 0.5, 0.5], ["O", "16e", 0.379, 0.379, 0.379]], "relaxed_in": "r²SCAN", "before_relaxation": {"source": "a calculated one from the Materials Project", "space_group": "F-43m", "cell": {"a": 8.392}, "sites": [["Cs", "4a", 0, 0, 0], ["Li", "4c", 0.25, 0.25, 0.25], ["Mo", "4b", 0.5, 0.5, 0.5], ["O", "16e", 0.3788, 0.3788, 0.3788]]}}, "values": {"formation_energy_eV_per_atom": -2.322, "energy_above_hull_meV_per_atom": 7, "cohesive_energy_eV_per_atom": 5.07, "band_gap_eV": 4.91, "gap_is_direct": false, "least_direct_gap_eV": 5.06, "density_g_per_cm3": 3.34, "volume_Å3_per_atom": 21.28, "magnetic_order": "none", "dimensions_of_bonding": 3, "is_polar": false, "nearest_neighbours_Å": {"Mo–O": 1.76, "Li–O": 1.88, "Cs–O": 3.5}, "neighbours": {"Cs": "12 O at 3.50 Å", "Li": "4 O at 1.88 Å [LiO₄ tetrahedron]", "Mo": "4 O at 1.76 Å [MoO₄ tetrahedron]", "O": "1 Mo at 1.76 Å, 1 Li at 1.88 Å and 3 Cs at 3.50 Å"}, "shortest_distances_of_other_pairs_Å": {"Cs–Li": 3.64, "Li–Mo": 3.64}, "lowest_mixture_of_other_formulas": [{"formula": "Cs2MoO4", "space_group": "Pnma", "share_of_atoms": 0.5, "formation_energy_eV_per_atom": -2.291, "structure_is_from": "the Materials Project"}, {"formula": "Li2MoO4", "space_group": "R-3", "share_of_atoms": 0.5, "formation_energy_eV_per_atom": -2.323, "structure_is_from": "the Materials Project"}], "energy_above_that_mixture_meV_per_atom": -16}, "measured": ["The measured optical gap is 4.2 eV, at an unstated temperature, by an optical measurement, on a single crystal, taken here to be of the form with space group F-43m (Pandey et al., Journal of Crystal Growth, 2022).", "The measured electronic permittivity is 2.47, from refractive indices by prism coupling, on a single crystal (Xu et al., National Science Review, 2020)."], "notes_on_the_results": {"notes": ["Through its 4 O, Li shares corners with 4 Mo. Through its 4 O, Mo shares corners with 4 Li. That count leaves out Cs.", "The crystal lies 7 meV per atom above another structure of this formula, one from OQMD in space group Cc. That structure has a formation energy of −2.329 eV per atom and 20.4 Å³ per atom, and is listed with 14 atoms in its primitive cell. On its own mesh of k-points, that structure's gap is 5.0 eV in r²SCAN.", "The relaxed crystal is itself among the listed phases, one from the Materials Project, and the Materials Project or the COD lists a sample in its space group.", "No moments survive from a start with parallel spins.", "The band gap is indirect, from L to X. The least direct gap lies at Γ."]}, "run_times": {"relaxation_and_ground_state": ["r²SCAN single point, 2 runs (7 atoms): 9 s (4×4×4 k-mesh, spin-polarised) and 10 s (7×7×7 k-mesh) on 4 vCPUs (AMD EPYC).", "r²SCAN relaxation (7 atoms, 4×4×4 k-mesh, 5 steps): 8 s on 4 vCPUs (AMD EPYC).", "r²SCAN single point with band energies, 3 runs (7 atoms, 4×4×4 k-mesh): from 6 s (bands at 6 k-points) to 10 s (bands at 34 k-points) on 4 vCPUs (AMD EPYC), summing to 25 s.", "Together these used 3.5 vCPU-minutes."]}}